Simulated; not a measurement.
{"formula": "Cs5P5Se12", "space_group": "P-4", "property": "the band gap in LAK, TASK, mTASK or HLE17, semilocal stand-ins for a hybrid", "method": {"name": "a meta-GGA made for gaps, starting from the crystal as relaxed in r²SCAN+rVV10", "program": "VASP 6.6.1", "settings": {"functional": "TASK"}, "run_in": "TASK", "in_general": "Each meta-GGA is self-consistent on the ground state's structure and magnetic order, without spin–orbit coupling. Against measured gaps, our mean signed errors for s–p semiconductors and for insulators over 4.5 eV were: TASK +0.1 and −0.5 eV, mTASK +0.4 and +0.5, LAK −0.2 and −2.4, HLE17 −0.3 and −1.7, and r²SCAN −0.6 and −2.5. All were low for oxides with empty d shells, and TASK averaged −0.7 in oxides and fluorides. VASP gives the levels, and our own scripts find the band edges. Any check in GPAW calls Libxc through a wrapper of our own for LAK and HLE17, and makes some of its PAW files afresh."}, "values": {"band_gap_in_TASK_in_eV": 2.2, "excess_of_the_least_direct_gap_over_the_band_gap_in_TASK_in_eV": 0.13}, "structure": {"cell": {"a": 13.877, "c": 7.524}, "sites": [["Cs", "2e", 0, 0, 0.2478], ["Cs", "4h", 0.0334, 0.3239, 0.2541], ["Cs", "4h", 0.3141, 0.3455, 0.7299], ["P", "2g", 0, 0.5, 0.7555], ["P", "4h", 0.1132, 0.7444, 0.7469], ["P", "4h", 0.2016, 0.6066, 0.7328], ["Se", "4h", 0.0352, 0.314, 0.7487], ["Se", "4h", 0.1301, 0.5209, 0.9577], ["Se", "4h", 0.1487, 0.8231, 0.5071], ["Se", "4h", 0.151, 0.816, 0.9925], ["Se", "4h", 0.1629, 0.5335, 0.4888], ["Se", "4h", 0.3508, 0.6292, 0.782]], "relaxed_in": "r²SCAN+rVV10", "starting_structure": "a measured one from the Crystallography Open Database"}, "notes_on_the_results": {"notes": ["Band gap in TASK, by VASP, on the structure that r²SCAN+rVV10 gave: 2.20 eV, indirect, from Γ to M. The least direct gap is 2.33 eV, at Γ.", "Band gap in r²SCAN+rVV10 itself, by our DFT code in the ground state: 1.72 eV, indirect, from Γ to M."]}, "run_times": {"this_calculation": ["VASP, TASK ground state and band-edge search (44 atoms, 8 k-points): 51 min on 16 vCPUs (AMD EPYC)."]}}